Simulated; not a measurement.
{"formula": "KTlSiF6", "space_group": "P312", "property": "relaxed structure and formation energy", "method": {"name": "r²SCAN", "program": "our DFT code", "known_error": "On oxides and halides in our tests, it missed measured formation enthalpies by 0.07 eV per atom and volumes by 1% on average. Its competing phases and elements may have used any of our builds. Put on one zero, their energies agreed within 0.13 meV per atom in nine of ten, but about one magnetic run in fifty ended in another state."}, "notes": ["A learned potential took the relaxation's first steps, and DFT finished it. No distortion of lower symmetry was looked for, except any that an order of spins or orbitals brings, so the crystal may be unstable against one.", "The values with spin–orbit coupling rest on a further run, with no atom moved. All the others leave it out. In our tests on six compounds, our DFT code and VASP differed by 0.01 eV per atom on average in the coupling's effect on the formation energy.", "The hull is built from a list of measured and predicted phases of these elements, in the same method. Most of those were relaxed by a learned potential and then loosely by DFT, which in a few left the potential's cell as it was.", "Without spin–orbit coupling, which lowers free atoms of Tl, Pb, Bi and Po, the cohesive energy is too high.", "The formation energy is relative to bcc K, hcp Tl, diamond Si and F₂ molecules.", "Our list of phases has no other structure of this formula, so none was compared.", "Without spin–orbit coupling, the gap in r²SCAN of a halide of Tl or Pb is typically about 10% too narrow.", "With spin–orbit coupling a gap in r²SCAN is usually too narrow, so it needn't be nearer the real one than the gap without."], "structure": {"cell": {"a": 6.036, "c": 5.075}, "sites": [["K", "1a", 0, 0, 0], ["Tl", "1d", "1/3", "2/3", 0.5], ["Si", "1e", "2/3", "1/3", 0], ["F", "6l", 0.4367, 0.102, 0.8075]], "relaxed_in": "r²SCAN", "before_relaxation": {"source": "a calculated one from the Alexandria database", "space_group": "P312", "cell": {"a": 6.108, "c": 5.208}, "sites": [["K", "1a", 0, 0, 0], ["Tl", "1d", "1/3", "2/3", 0.5], ["Si", "1e", "2/3", "1/3", 0], ["F", "6l", 0.4361, 0.1013, 0.8099]]}}, "values": {"formation_energy_eV_per_atom": -3.079, "energy_above_hull_meV_per_atom": 66, "cohesive_energy_eV_per_atom": 4.51, "band_gap_eV": 5.86, "gap_is_direct": true, "least_direct_gap_eV": 5.86, "density_g_per_cm3": 4.0, "volume_Å3_per_atom": 17.79, "magnetic_order": "none", "formation_energy_with_spin_orbit_eV_per_atom": -3.056, "band_gap_with_spin_orbit_eV": 5.51, "least_direct_gap_with_spin_orbit_eV": 5.51, "dimensions_of_bonding": 3, "is_polar": false, "nearest_neighbours_Å": {"Si–F": 1.7, "K–F": 2.58, "Tl–F": 2.84}, "neighbours": {"K": "6 F at 2.58 Å", "Tl": "6 F at 2.84 Å", "Si": "6 F at 1.70 Å [SiF₆ octahedron]", "F": "1 Si at 1.70 Å, 1 K at 2.58 Å and 1 Tl at 2.84 Å"}, "shortest_distances_of_other_pairs_Å": {"K–Si": 3.49}, "lowest_mixture_of_other_formulas": [{"formula": "K2SiF6", "space_group": "P6_3mc", "share_of_atoms": 0.5, "formation_energy_eV_per_atom": -3.418, "structure_is_from": "the Materials Project"}, {"formula": "Tl2SiF6", "space_group": "Fm-3m", "share_of_atoms": 0.5, "formation_energy_eV_per_atom": -2.872, "structure_is_from": "the Materials Project"}], "energy_above_that_mixture_meV_per_atom": 66}, "notes_on_the_results": {"notes": ["Through its 6 F, Tl shares corners with 6 Si. Through its 6 F, Si shares corners with 6 Tl. That count leaves out K.", "No moments survive from a start with parallel spins.", "The band gap is direct, at A."]}, "run_times": {"relaxation_and_ground_state": ["The learned potential PET-MAD, first guess at the structure, which DFT may not use (9 atoms): 10 s on 4 vCPUs (Intel Xeon).", "Our DFT code, r²SCAN single point, 2 runs (9 atoms): 9 s (80 k-points, spin-polarised) and 9 s (4×4×4 k-mesh) on 4 vCPUs (Intel Xeon).", "Our DFT code, r²SCAN relaxation (9 atoms, 80 k-points, 7 steps): 19 s on 4 vCPUs (Intel Xeon).", "Our DFT code, r²SCAN relaxation (9 atoms, 288 k-points, 2 steps): 7 s on 16 vCPUs (Intel Xeon).", "Our DFT code, r²SCAN single point with band energies, 2 runs (9 atoms, 80 k-points): 5 s (bands at 3 k-points) and 17 s (bands at 66 k-points) on 4 vCPUs (Intel Xeon).", "Our DFT code, r²SCAN+SOC single point with band energies (9 atoms, 4×4×4 k-mesh, bands at 7 k-points): 17 s on 4 vCPUs (Intel Xeon).", "Our DFT code, r²SCAN+SOC single point with band energies (9 atoms, 4×4×4 k-mesh, with a search for the band edges over many further k-points): 10 s on 16 vCPUs (Intel Xeon).", "Together these used 10 vCPU-minutes."]}}